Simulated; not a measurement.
{"step": "Al(N(CH3)2)2* → Al(N(CH3)2)* + N(CH3)2*", "face": "Al₃Sc(111)", "about": "Part of a network of reactions for the thermal atomic layer deposition of Al3Sc on itself. The slab was cut from the crystal at rev-vdW-DF2's lattice (a = 4.094 Å), and is 7.3 Å thick, with its lowest 50% of atoms held and Al and Sc outermost. In rev-vdW-DF2 it had the lowest surface energy of 9 endings of 5 low-index faces that aren't polar, each in its smallest cell, at chemical potentials midway between those of the film's equilibria with its two neighbouring solids. In rev-vdW-DF2's tests of this slab with Cl, CO and an adatom, a finer k-mesh than the energies' moved an energy of adsorption by up to 0.03 eV (2.3%), a wider cell (where the site was the same) by 0.04 eV (2.8%), and more held layers by 0.11 eV (7.6%), where the percentages are of those energies' mean size.", "method": "Plane-wave PAW DFT in our DFT code. rev-vdW-DF2 made the structures and vibrations, from starts that learned potentials proposed, and r²SCAN+rVV10, optB88-vdW and RPBE are single points on those structures. optB88-vdW is close kin to rev-vdW-DF2, so their agreement shows little, and RPBE has no dispersion, so it binds large fragments too weakly. A star marks what is adsorbed. Each fragment is alone in its cell on a clean face, where a film that grows is crowded and rough. Energies are electronic, with no zero-point energy unless they say so. The slab is Al48Sc16, with its lowest 32 atoms held, in a cell of 1.16 nm² by 25 Å, with a dipole correction. Its k-mesh is 2×2 shifted for structures and 3×3 shifted for energies, which are extrapolated from a Gaussian smearing of 0.2 eV. Each energy had a search for lower electronic states. rev-vdW-DF2's also tested for a magnet, and the other methods have spin only where it found one. Wavenumbers are with the slab held still, so by the reduced mass the stretch of a bond to one of its atoms is too low, by up to about half where that atom is much the lighter. Reactants and products are each at their lowest found, and apart, from runs that aren't among those timed here. Atoms count as bonded within 1.22 times the sum of their covalent radii plus 0.1 Å, and hollows of different stacking aren't told apart.", "search": "The learned potential PET-MAD began 18 scans and 40 guesses with the bonds half made, and refined the lowest, which it also tried at 24 other places. Another learned potential climbed from 32 copies of the lowest tops. DFT tried 2 of the lowest paths, and a lower one may exist. Moves between sites and conformers are taken to be faster than the step. One calculator jumped between all these structures, which is the likely cause of any warning on its trajectory's energy.", "known_errors": ["Against 15 barriers of small molecules on Ru, Rh, Ir and NiAl, derived from measurements (three are those of functionals that match molecular beams, one of them RPBE), the mean absolute error was 0.41 eV (46% of the mean size) in rev-vdW-DF2, 0.50 (55%) in r²SCAN+rVV10, 0.35 (39%) in optB88-vdW and 0.16 (18%) in RPBE. On average rev-vdW-DF2 put the 7 from the gas 0.56 eV (77%) too low, the 5 splittings on the surface 0.29 eV (31%) too low and the 3 recombinations 0.28 eV (22%) too high. In rev-vdW-DF2, 29 differences between them of over 0.2 eV (0.87 on average) were 58% off, and 86% had the right sign. So rev-vdW-DF2 missed our pass mark (0.2 eV and 25%, with differences under 50% off and 85% right in sign). RPBE met it. Trends between faces are barely tested. No measured case had a halogen, a precursor or a large ligand, or was on Mo or a silicide.", "In all 26 whole reactions that were checked against tabulated enthalpies (of metal halides, carbonyls and RuO₄), all four methods put the way from the gaseous precursor to the film too far uphill, by a mean 1.6 to 1.9 eV a molecule (47% to 57% of the mean size). Their spread doesn't show this error, and how it's shared among the steps is unknown.", "A random 162 steps were searched again on PET-MAD alone, about three times as hard and from another seed. In rev-vdW-DF2 its top was over 0.1 eV lower (about 14% of a typical barrier) in 24, and that much higher in 11. Only 10 of the lower ones were converged saddles that lead to the products, and those were at most 0.5 eV lower.", "As a test of the program alone, VASP made r²SCAN+rVV10 single points on the same structures for 1099 steps of smaller fragments without spin. Its barriers differed from our DFT code's by a mean 0.004 eV (0.6% of their mean size), and by at most 0.03."], "outcome": "The top is a saddle that was converged on DFT's forces, with a negative curvature along its mode. DFT relaxations from its two sides gave the structures before and after it. Those could stop at 0.05 eV/Å, so either may be a shelf and no true minimum.", "top_above_the_reactants_eV": {"rev-vdW-DF2": 0.73, "r²SCAN+rVV10": 0.77, "optB88-vdW": 0.74, "RPBE": 0.59, "range": "0.18 eV, 25% of their mean size (0.04 eV without RPBE)"}, "reaction_energy_eV": {"rev-vdW-DF2": 0.39, "r²SCAN+rVV10": 0.32, "optB88-vdW": 0.43, "RPBE": 0.24, "range": "0.19 eV, 55% of their mean size (0.11 eV without RPBE)", "signs": "agree"}, "rates": {"about": "By transition-state theory, at kT/h over the highest in free energy of the top and the two sides, with no tunnelling, diffusion or count of equivalent paths. Where two fragments meet, a constant is per site, and is to be multiplied by both coverages. The adsorbate's atoms vibrate harmonically on a rigid slab, with imaginary modes and those under 50 cm⁻¹ raised to that, which understates the entropy of what is loosely bound.", "°C": [200, 300, 400], "forward": {"rev-vdW-DF2_zero_point_change_to_the_top_eV": -0.06, "rev-vdW-DF2_prefactor_over_the_top_at_300_°C_per_s": "3.2e+13", "log10_rate_constant_per_s": {"rev-vdW-DF2": [6.3, 7.6, 8.5], "r²SCAN+rVV10": [5.9, 7.3, 8.2], "optB88-vdW": [6.2, 7.5, 8.5], "RPBE": [7.8, 8.8, 9.6], "range": [1.9, 1.5, 1.4], "range_without_RPBE": [0.4, 0.3, 0.3]}}, "backward": {"rev-vdW-DF2_zero_point_change_to_the_top_eV": -0.03, "rev-vdW-DF2_prefactor_over_the_top_at_300_°C_per_s": "1.0e+13", "log10_rate_constant_per_s": {"rev-vdW-DF2": [9.6, 10.2, 10.7], "r²SCAN+rVV10": [8.5, 9.3, 9.9], "optB88-vdW": [10.0, 10.5, 10.9], "RPBE": [9.5, 10.2, 10.6], "range": [1.5, 1.2, 1.0], "range_without_RPBE": [1.5, 1.2, 1.0]}}}, "in_rev-vdW-DF2": {"apart": {"Al(N(CH3)2)2*": "Al to 2 Al and 1 Sc; N to 1 Sc", "Al(N(CH3)2)*": "Al to 3 Al", "N(CH3)2*": "N to 1 Al and 1 Sc"}, "along_the_path": {"before": {"eV_against_the_top_on_the_structures_mesh": -0.77, "parting_Al1–N15_Å": 1.91, "bonded": "Al to 2 Al and 1 Sc; N to 1 Sc"}, "top": {"eV_against_the_top_on_the_structures_mesh": 0.0, "parting_Al1–N15_Å": 3.09, "bonded": "Al to 3 Al and 1 Sc; N to 1 Sc"}, "after": {"eV_against_the_top_on_the_structures_mesh": -0.36, "parting_Al1–N15_Å": 4.7, "bonded": "Al to 3 Al; N to 1 Al and 1 Sc"}}, "at_the_top": {"bonds_to_the_slab_Å": {"Al1–Al(s)": [2.58, 2.58, 2.81], "Al1–Sc(s)": [3.25], "N15–Sc(s)": [2.05]}, "own_bonds_Å": {"Al1–N6": 1.8, "C2–N6": 1.45, "N6–C7": 1.45, "C11–N15": 1.45, "N15–C16": 1.46}, "bader_charge_e": -0.56, "bader_charges_e": {"Al1": 0.76, "C2": 0.35, "N6": -1.41, "C7": 0.36, "C11": 0.33, "N15": -1.14, "C16": 0.31}, "work_function_eV": {"clean": 4.43, "with_it": 4.04}, "d_band_centre_of_the_bonded_atoms_when_clean_eV": 1.95, "largest_move_of_a_slab_atom_Å": 0.47, "wavenumbers_cm-1": "55i 31 44 53 57 86 93 137 141 146 156 195 230 236 249 255 271 316 364 482 628 914 968 1027 1045 1054 1073 1094 1116 1119 1160 1204 1254 1373 1393 1395 1403 1414 1417 1418 1423 1426 1442 1449 1467 2849 2851 2852 2857 2874 2886 2889 2895 2946 2964 2970 2970", "structure_Å": "Al1 0.00 0.00 1.79; C2 1.18 -0.16 4.39; H3 1.49 -1.14 4.81; H4 1.01 0.52 5.25; H5 2.02 0.24 3.81; N6 -0.01 -0.29 3.57; C7 -1.15 -0.83 4.29; H8 -2.02 -0.92 3.63; H9 -0.93 -1.83 4.70; H10 -1.44 -0.18 5.14; C11 -1.55 2.84 3.11; H12 -2.37 2.39 2.53; H13 -1.33 2.19 3.97; H14 -1.91 3.81 3.51; N15 -0.37 3.03 2.28; C16 0.72 3.54 3.10; H17 0.96 2.85 3.93; H18 1.64 3.68 2.50; H19 0.46 4.53 3.54; Sc(s) 0.00 2.87 0.27; Al(s) 0.02 -2.14 -0.04; Al(s) -1.59 0.45 -0.19; Al(s) 1.64 0.47 -0.15"}}, "run_times": ["a search for a fragment's poses with the learned potential PET-MAD (83 atoms): 491 s on 16 vCPUs (AMD EPYC).", "a search for a step's saddles with the learned potential PET-MAD (83 atoms): 759 s on 16 vCPUs (AMD EPYC).", "rev-vdW-DF2 search for a saddle and its ends in our DFT code, with the learned potential PET-MAD choosing the steps (83 atoms): 665 s on 16 vCPUs (Intel Xeon).", "rev-vdW-DF2 relaxation of a slab in our DFT code (64 atoms): 17 s on 16 vCPUs (AMD EPYC).", "rev-vdW-DF2 single point on a slab in our DFT code, with a search for lower electronic states, 3 runs (64 to 83 atoms): 14 to 220 s each on 16 vCPUs (AMD EPYC, Intel Xeon).", "r²SCAN+rVV10 single point on a slab in our DFT code, with a search for lower electronic states, 2 runs (64 to 83 atoms): 59 to 83 s each on 16 vCPUs (AMD EPYC).", "optB88-vdW single point on a slab in our DFT code, with a search for lower electronic states, 2 runs (64 to 83 atoms): 23 to 24 s each on 16 vCPUs (AMD EPYC).", "RPBE single point on a slab in our DFT code, with a search for lower electronic states, 2 runs (64 to 83 atoms): 12 to 22 s each on 16 vCPUs (AMD EPYC).", "searches for saddles and their ends with a learned potential, and not DFT (83 atoms): 37 s on one shared H100.", "rev-vdW-DF2 force constants of an adsorbate by finite differences in our DFT code, 4 runs (83 atoms): 226 to 975 s each on 16 vCPUs (AMD EPYC, Intel Xeon)."]}